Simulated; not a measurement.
{"material": "amorphous SiO₂/largely crystalline HfO₂ with an oxide layer of 75% Y and 25% Mo", "family": "dipole layers between amorphous silica and largely crystalline hafnia", "design": {"dopant": "Y", "codopant": "Mo", "share": 25}, "added_cations_1e14_per_cm2": {"Mo": 1.81, "Y": 5.44}, "method": "Learned potentials made this structure. NEP89 quenched the two films, and PET-MAD relaxed them, and then, with every mass set to 25 u, melted the middle of the stack at 5000 K, held it at 3200 K for 4.5 ps, cooled it to 1400 K in 9 ps and then to 100 K, and relaxed it. r²SCAN at 500 eV (PAW, Γ point, dipole correction) then relaxed it for up to 12 steps, towards 0.12 eV/Å. Atoms tagged 0 stayed where the potentials put them, and those tagged 2 moved as one body. The undoped stacks' and crystalline oxides' values were calculated beforehand in the DFT code, with the same PAW files. A threshold shift is the vacuum step of a blank, which is the same stack with a layer of HfO₂, less this stack's.", "check_against_measurements": "This method missed its check: for six elements, differences between mean shifts were 0.32 V off, where 0.25 was allowed and predicting no change gives 0.44. That supports a large change's direction, and not its size. The other quantities are unchecked. No measured shift was compared for Mo. Measured with Y alone, in other stacks: −0.14 V for 0.1 nm of its oxide, and −0.22 V for 0.7 nm (Zheng et al., IEEE Transactions on Electron Devices, 2022).", "limits": "There is no silicon channel, gate metal or fixed charge, and the layer was put at the interface by hand. The potentials have no explicit long-range electrostatics. PET-MAD's energies favour large dipoles more than r²SCAN's do, so it probably exaggerates differences between layers. The slab's free faces can set its gap. The melt's height is fixed by an assumed volume for each oxide, which the added thickness mostly repeats.", "note": "This is one small glass. Its step scatters from glass to glass by 0.6 to 1.2 V, depending on the layer, so only the mean of many is a prediction. A state's shares are as the DFT code divides it among the atoms, and another division would give other shares.", "zero_of_the_shifts": "The blank only adds HfO₂ to HfO₂, which should shift nothing, yet its vacuum step lies 0.26 ± 0.05 V from that of the stack with no layer, for an unknown cause. So the zero of these shifts is unsure by about that much, and those from the blank were mostly more negative than the measured ones.", "threshold_shift_of_all_cells_V": {"mean": -0.419, "standard_error": 0.08, "cells": 128, "mean_from_the_stack_with_no_layer": -0.154}, "r2SCAN": {"vacuum_step_hafnia_less_silica_eV": 0.726, "slab_gap_eV": 2.072, "highest_filled_state_shares": {"O": 0.95, "Si": 0.0, "Hf": 0.05, "Y": 0.0, "Mo": 0.0}, "lowest_empty_state_shares": {"O": 0.36, "Si": 0.0, "Hf": 0.04, "Y": 0.01, "Mo": 0.59}, "threshold_shift_V": -2.349, "largest_force_left_eV_per_angstrom": 0.082, "dopants": {"Mo": {"effective_coordination_number": 4.35, "oxygen_bond_angstrom": 1.808, "share_of_its_oxygens_on_Si": 0.0, "share_of_its_oxygens_on_Hf": 0.56}, "Y": {"effective_coordination_number": 5.46, "oxygen_bond_angstrom": 2.252, "share_of_its_oxygens_on_Si": 0.52, "share_of_its_oxygens_on_Hf": 0.45}}, "Si_O_Si_bridges": 40, "oxygens_on_one_Si": 15, "O_O_bonds": 0}, "structure_from_the_learned_potentials": {"cell_angstrom": [10.5, 10.5, 30.0], "elements": "O Si O Si O O O Si Si Si Si O O O O O O O Si O O O O O O O O Si Si O O O Si Si Si Si O O O O O Si O Si Si O O Si O O O Si Si Si O O Si O O O O O O O O O O Si Si O O Si O O O O Hf O Hf O Hf O O O O O O O Hf O O O O Hf O Hf Hf Hf Hf Hf O O O O O O O O Hf Hf O O O O O O O O Hf Hf O O Hf O Hf O O Hf O Hf O Hf O O Hf O Hf O Hf Hf O Hf O O O Y O O O O Mo O Y Y O O O O Mo O O O Y O Y Y O", "tags": "11100011011101111000110011011101001011001111000111100000000100000100000112211211111112122112122122112222121111211122211212222222211211212212112211111111111111111111111", "positions_angstrom": [[9.036, 8.747, 12.126], [3.417, 1.92, 12.397], [4.596, 2.341, 13.366], [8.991, 2.382, 6.575], [5.299, 9.043, 7.474], [9.316, 6.219, 5.489], [0.254, 0.89, 12.739], [7.562, 2.934, 14.677], [4.609, 7.704, 8.057], [1.824, 4.314, 11.599], [4.846, 3.455, 14.562], [1.718, 0.236, 10.574], [9.418, 9.768, 7.836], [1.208, 8.95, 12.311], [6.89, 5.698, 9.874], [0.195, 4.163, 11.954], [4.304, 5.19, 9.815], [3.86, 3.095, 8.362], [1.38, 1.75, 6.934], [6.755, 5.609, 5.481], [2.187, 2.996, 12.562], [4.883, 7.647, 9.644], [10.026, 8.776, 5.488], [5.055, 3.831, 6.222], [10.418, 2.058, 16.214], [8.498, 1.152, 10.412], [8.08, 2.36, 7.929], [5.432, 6.258, 10.386], [10.458, 8.245, 11.574], [5.802, 9.191, 16.904], [10.437, 7.407, 7.686], [8.227, 1.978, 18.008], [5.292, 5.45, 6.155], [2.692, 6.386, 6.506], [2.761, 1.046, 9.659], [8.342, 5.941, 9.114], [5.505, 6.647, 11.975], [9.514, 5.312, 9.978], [0.071, 2.704, 6.847], [8.96, 0.892, 5.87], [1.985, 4.054, 9.988], [1.481, 0.024, 12.164], [4.268, 7.176, 15.68], [5.686, 7.622, 16.305], [9.948, 10.167, 6.338], [8.339, 5.241, 7.674], [8.464, 3.611, 5.656], [7.857, 1.217, 9.024], [6.944, 1.576, 15.341], [8.547, 2.46, 13.454], [3.917, 4.778, 14.455], [4.161, 2.634, 6.84], [5.199, 0.071, 7.989], [8.218, 5.172, 6.055], [0.951, 0.298, 6.336], [2.693, 2.35, 6.168], [10.4, 7.28, 6.056], [2.547, 5.174, 7.599], [3.906, 0.121, 8.967], [10.464, 8.65, 9.992], [8.208, 7.57, 8.955], [5.4, 6.366, 7.522], [3.919, 6.022, 5.472], [6.625, 0.3, 8.696], [1.715, 1.569, 8.497], [3.658, 1.889, 10.78], [4.995, 1.237, 6.863], [9.597, 8.398, 8.686], [3.162, 4.442, 8.927], [3.12, 7.67, 7.4], [1.366, 6.71, 5.654], [9.685, 5.404, 11.606], [0.153, 6.688, 11.804], [1.786, 9.644, 24.524], [1.788, 6.147, 24.528], [10.44, 4.447, 18.719], [3.805, 4.318, 20.299], [1.785, 2.644, 24.525], [6.458, 9.476, 19.013], [0.108, 6.025, 20.859], [4.146, 0.957, 20.441], [10.435, 7.774, 18.994], [5.407, 2.692, 20.883], [5.3, 6.093, 20.843], [8.034, 2.607, 20.57], [4.192, 4.397, 22.515], [7.691, 7.832, 18.899], [9.441, 4.402, 22.514], [2.937, 7.895, 24.1], [5.435, 9.6, 20.848], [0.06, 9.712, 20.867], [9.445, 7.894, 22.515], [2.737, 6.054, 20.695], [2.934, 0.895, 24.097], [6.712, 0.897, 22.711], [1.306, 6.116, 19.113], [0.351, 9.645, 22.995], [5.602, 6.146, 22.999], [3.834, 7.839, 20.403], [9.099, 7.975, 20.382], [9.438, 0.901, 22.512], [1.466, 4.397, 22.71], [9.478, 9.649, 24.463], [9.476, 2.649, 24.465], [6.096, 6.288, 17.162], [9.479, 6.146, 24.47], [8.526, 3.871, 15.606], [10.362, 0.685, 18.567], [9.265, 3.493, 17.388], [9.283, 4.409, 20.446], [6.716, 4.398, 22.709], [2.974, 9.829, 20.239], [0.035, 2.676, 20.903], [2.969, 2.489, 20.141], [4.188, 0.896, 22.515], [7.039, 6.146, 24.528], [4.229, 9.647, 24.472], [2.768, 4.811, 18.493], [6.618, 2.72, 19.166], [8.183, 0.897, 24.096], [0.65, 9.682, 16.631], [4.229, 6.144, 24.468], [8.188, 7.896, 24.099], [1.471, 7.896, 22.709], [2.934, 4.394, 24.099], [7.035, 2.648, 24.526], [6.719, 7.895, 22.711], [5.598, 2.648, 22.998], [7.037, 9.645, 24.525], [9.42, 1.019, 20.415], [9.45, 7.146, 14.696], [5.599, 9.645, 23.0], [8.079, 6.106, 20.649], [5.6, 0.933, 18.907], [0.349, 2.647, 22.996], [8.286, 9.946, 17.233], [8.186, 4.397, 24.098], [1.463, 0.896, 22.708], [7.106, 10.081, 15.43], [0.351, 6.147, 22.999], [7.866, 4.444, 18.672], [6.574, 6.152, 19.229], [4.194, 7.902, 22.518], [4.225, 2.646, 24.467], [0.662, 4.756, 14.712], [1.273, 9.462, 18.952], [2.588, 5.591, 12.062], [9.124, 0.047, 14.977], [6.775, 7.871, 15.117], [5.318, 4.328, 18.85], [9.832, 0.295, 16.74], [1.803, 7.345, 14.416], [3.723, 6.648, 13.504], [0.127, 2.796, 13.983], [8.376, 5.534, 12.448], [5.219, 7.827, 19.011], [2.854, 0.48, 12.907], [4.668, 3.079, 16.105], [0.502, 6.474, 15.194], [6.374, 3.907, 14.198], [6.957, 9.803, 13.465], [0.812, 6.401, 16.927], [7.575, 7.402, 13.192], [8.089, 9.939, 20.186], [4.165, 5.055, 16.872], [8.552, 0.404, 12.576], [2.541, 7.71, 18.808]]}, "structure_after_r2SCAN": {"cell_angstrom": [10.5, 10.5, 30.0], "elements": "O Si O Si O O O Si Si Si Si O O O O O O O Si O O O O O O O O Si Si O O O Si Si Si Si O O O O O Si O Si Si O O Si O O O Si Si Si O O Si O O O O O O O O O O Si Si O O Si O O O O Hf O Hf O Hf O O O O O O O Hf O O O O Hf O Hf Hf Hf Hf Hf O O O O O O O O Hf Hf O O O O O O O O Hf Hf O O Hf O Hf O O Hf O Hf O Hf O O Hf O Hf O Hf Hf O Hf O O O Y O O O O Mo O Y Y O O O O Mo O O O Y O Y Y O", "tags": "11100011011101111000110011011101001011001111000111100000000100000100000112211211111112122112122122112222121111211122211212222222211211212212112211111111111111111111111", "positions_angstrom": [[9.023, 8.679, 12.086], [3.386, 1.884, 12.392], [4.566, 2.299, 13.352], [8.991, 2.382, 6.575], [5.299, 9.043, 7.474], [9.316, 6.219, 5.489], [0.204, 0.83, 12.743], [7.499, 2.89, 14.464], [4.609, 7.704, 8.057], [1.805, 4.263, 11.59], [4.822, 3.407, 14.547], [1.685, 0.239, 10.57], [9.418, 9.768, 7.836], [1.207, 8.916, 12.281], [6.883, 5.693, 9.852], [0.175, 4.111, 11.89], [4.309, 5.184, 9.796], [3.86, 3.095, 8.362], [1.38, 1.75, 6.934], [6.755, 5.609, 5.481], [2.149, 2.942, 12.538], [4.885, 7.639, 9.641], [10.026, 8.776, 5.488], [5.055, 3.831, 6.222], [10.388, 1.967, 16.147], [8.525, 1.087, 10.399], [8.08, 2.36, 7.929], [5.429, 6.244, 10.384], [10.458, 8.2, 11.562], [5.742, 9.085, 16.861], [10.437, 7.407, 7.686], [8.074, 1.925, 17.636], [5.292, 5.45, 6.155], [2.692, 6.386, 6.506], [2.747, 1.03, 9.666], [8.342, 5.941, 9.114], [5.494, 6.604, 11.966], [9.53, 5.314, 9.941], [0.071, 2.704, 6.847], [8.96, 0.892, 5.87], [1.987, 4.031, 9.97], [1.443, -0.0, 12.161], [4.239, 7.081, 15.66], [5.662, 7.519, 16.278], [9.948, 10.167, 6.338], [8.339, 5.241, 7.674], [8.464, 3.611, 5.656], [7.858, 1.216, 9.035], [6.827, 1.524, 15.051], [8.454, 2.438, 13.216], [3.834, 4.683, 14.456], [4.161, 2.634, 6.84], [5.199, 0.071, 7.989], [8.218, 5.172, 6.055], [0.951, 0.298, 6.336], [2.693, 2.35, 6.168], [10.4, 7.28, 6.056], [2.547, 5.174, 7.599], [3.906, 0.121, 8.967], [10.483, 8.616, 9.979], [8.208, 7.57, 8.955], [5.4, 6.366, 7.522], [3.919, 6.022, 5.472], [6.625, 0.3, 8.696], [1.715, 1.569, 8.497], [3.652, 1.864, 10.775], [4.995, 1.237, 6.863], [9.597, 8.398, 8.686], [3.162, 4.442, 8.927], [3.12, 7.67, 7.4], [1.366, 6.71, 5.654], [9.687, 5.366, 11.573], [0.164, 6.642, 11.783], [1.772, 9.464, 24.466], [1.773, 5.966, 24.47], [10.403, 4.277, 18.627], [3.808, 4.169, 20.268], [1.77, 2.464, 24.466], [6.429, 9.324, 18.964], [0.094, 5.834, 20.794], [4.129, 0.803, 20.384], [10.4, 7.597, 18.914], [5.434, 2.529, 20.793], [5.286, 5.922, 20.782], [8.053, 2.393, 20.32], [4.177, 4.217, 22.457], [7.662, 7.684, 18.856], [9.426, 4.222, 22.455], [2.922, 7.715, 24.042], [5.404, 9.441, 20.785], [0.056, 9.517, 20.783], [9.43, 7.714, 22.457], [2.718, 5.907, 20.647], [2.919, 0.715, 24.039], [6.698, 0.717, 22.653], [1.285, 5.94, 19.078], [0.336, 9.464, 22.937], [5.587, 5.966, 22.941], [3.802, 7.699, 20.342], [9.087, 7.809, 20.322], [9.423, 0.721, 22.454], [1.452, 4.217, 22.652], [9.463, 9.468, 24.405], [9.461, 2.469, 24.406], [6.086, 6.171, 17.096], [9.465, 5.966, 24.412], [8.576, 3.747, 15.359], [10.241, 0.57, 18.507], [9.177, 3.447, 17.24], [9.273, 4.22, 20.371], [6.702, 4.218, 22.651], [2.949, 9.695, 20.098], [0.011, 2.505, 20.849], [2.967, 2.348, 20.129], [4.173, 0.716, 22.456], [7.024, 5.966, 24.469], [4.214, 9.467, 24.414], [2.742, 4.643, 18.46], [6.561, 2.561, 19.004], [8.168, 0.717, 24.038], [0.523, 9.607, 16.549], [4.214, 5.964, 24.41], [8.173, 7.715, 24.04], [1.457, 7.716, 22.65], [2.919, 4.214, 24.04], [7.02, 2.468, 24.467], [6.704, 7.715, 22.652], [5.583, 2.467, 22.94], [7.023, 9.465, 24.467], [9.421, 0.824, 20.413], [9.429, 7.086, 14.656], [5.585, 9.465, 22.941], [8.07, 5.925, 20.574], [5.568, 0.771, 18.814], [0.334, 2.467, 22.937], [8.171, 9.871, 17.176], [8.171, 4.217, 24.04], [1.448, 0.716, 22.65], [7.009, 10.032, 15.362], [0.336, 5.967, 22.941], [7.826, 4.319, 18.562], [6.561, 5.998, 19.178], [4.179, 7.722, 22.459], [4.21, 2.466, 24.409], [0.644, 4.727, 14.565], [1.236, 9.296, 18.817], [2.586, 5.536, 12.04], [8.984, 0.013, 14.909], [6.735, 7.792, 15.085], [5.285, 4.189, 18.768], [9.722, 0.244, 16.707], [1.794, 7.311, 14.377], [3.719, 6.577, 13.513], [-0.003, 2.757, 13.963], [8.364, 5.486, 12.387], [5.182, 7.666, 18.944], [2.827, 0.442, 12.889], [4.708, 3.016, 16.09], [0.49, 6.413, 15.127], [6.316, 3.933, 14.117], [6.888, 9.661, 13.394], [0.804, 6.24, 16.848], [7.563, 7.344, 13.183], [8.069, 9.787, 20.119], [4.118, 4.973, 16.861], [8.486, 0.315, 12.578], [2.5, 7.543, 18.743]]}, "run_times": ["melt and quench of 2 cells with the learned potential PET-MAD, 64 runs (167 atoms): 3,238 to 5,527 s each on 4 vCPUs (AMD EPYC, Intel Xeon).", "r²SCAN relaxation, 128 runs (167 atoms): 131 to 953 s each on 16 vCPUs (AMD EPYC, Intel Xeon).", "HSE06 single point, 4 runs (167 atoms): 482 to 805 s each on 16 vCPUs (AMD EPYC, Intel Xeon)."]}